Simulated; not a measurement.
{"formula": "CaPt2Al", "space_group": "Pmmn", "property": "electric field gradients and quadrupole couplings", "method": {"name": "r²SCAN", "program": "dft", "known_error": "These runs use's own PAW data, which differ from the ground state's."}, "notes": ["The gradients are for atoms at rest. Vzz is the tensor's principal value of largest size. A coupling is the size of eQVzz/h, for the isotope's tabulated quadrupole moment Q (Stone, IAEA, INDC(NDS)-0833, 2021).", "Spin–orbit coupling is left out, which can move the gradients at and beside Pt. In our tests it moved some heavy elements' by next to nothing, and Bi's in Bi₂Se₃ by over half.", "We haven't compared a gradient at Pt with measurement, so the known error doesn't cover it."], "caution": "Some of these results are doubtful; see the notes after them.", "structure": {"origin_choice": 2, "cell": {"a": 4.253, "b": 6.803, "c": 5.575}, "sites": [["Ca", "2a", 0.25, 0.25, 0.1481], ["Pt", "4e", 0.25, 0.0498, 0.6498], ["Al", "2b", 0.25, 0.75, 0.3697]], "relaxed_in": "r²SCAN", "starting_structure": "a guess, made by putting other elements into a known structure and scaling its cell"}, "values": {"sites": {"Ca": {"Vzz_1e21_V_per_m2": -2.8, "asymmetry": 0.57, "isotope": "43Ca", "quadrupole_coupling_size_MHz": 2.76, "highest_NQR_line_MHz": 0.571}, "Pt": {"Vzz_1e21_V_per_m2": 22.1, "asymmetry": 0.52, "Vzz_axis": "at 71° to its shortest bond (to Al)"}, "Al": {"Vzz_1e21_V_per_m2": 3.09, "asymmetry": 0.24, "isotope": "27Al", "quadrupole_coupling_size_MHz": 11.0, "highest_NQR_line_MHz": 3.25}}}, "ground_state": {"method": "r²SCAN", "program": "dft", "energy_above_hull_meV_per_atom": 135, "magnetic_order": "none"}, "notes_on_the_results": {"notes": ["By Löwdin's projections in the DFT code, Pt's d orbitals hold 9.17 electrons, and dxy + dx²−y² − (dxz + dyz)/2 − dz² is −0.12, with z along the axis of Vzz. These counts move charge from anions to cations, so they compare only between sites with like neighbours, and to about 0.03 electron. A positive imbalance makes Vzz more positive, but uneven p orbitals, which aren't counted, often outweigh it.", "The gradient at Pt is what is left of large parts that cancel.", "At Ca and Al, a coarser mesh of k-points may change the gradient by up to a quarter, or by 0.04 × 10²¹ V/m² where it is small.", "The remaining notes are on the crystal's structure and ground state.", "The crystal lies 135 meV per atom above another structure of this formula, one from our own calculations in space group R-3m."]}, "run_times": {"this_property": ["r²SCAN single point with electric field gradients (8 atoms, 2,464 k-points): 59 s on 4 vCPUs (Intel Xeon).", "r²SCAN single point with electric field gradients on a coarser k-mesh as a check (8 atoms, 1,188 k-points): 42 s on 4 vCPUs (Intel Xeon).", "r²SCAN single point (8 atoms, 560 k-points): 36 s on 4 vCPUs (AMD EPYC).", "Together these used 9.1 vCPU-minutes."]}}